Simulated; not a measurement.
{"series": "XPS lines: F on the dangling bonds in a stack of SiO₂ on 4H-SiC(11-20)", "what_changes": "the site. The atom with the hole differs too, as each member says", "about": "These values are gathered from the members' own records, and the series may have further members that aren't given here. A pair of members is compared in the methods that have both. The methods disagree on it if two put it in opposite orders, each by more than any stated margin, and it's otherwise too close to tell if one is within that margin. Signs are counted likewise. A percentage is null where the mean size is within the margin. Agreement between methods doesn't show that they're right.", "quantities": [{"quantity": "the change that the defect makes in an atom's C 1s binding energy, in eV, with the defect in charge 0", "methods_and_checks": ["XPS binding energies by ΔSCF in VASP 6.6.1, with plane waves to 420 eV and PAW potentials, in the screened hybrid HSE06, the meta-GGA r²SCAN and the GGA PBEsol, each self-consistent. A binding energy is the total energy with one core electron taken from one atom, less the ground state's, with the atoms held. The valence electrons relax about the hole. The hole is spherical and has no spin, and the other core electrons are frozen, so there are no multiplets, spin–orbit splittings, satellites or widths. The structures were relaxed beforehand in our DFT code's HSE06. The runs have the one k-point (¼, ¼, ¼). The electron leaves the cell, and the hole's periodic images are removed by this study's own solution of Komsa and Pasquarello's model, with the layers' calculated optical permittivities. That leaves a lone hole at its nearest interface, with the thick layer on each side going on for ever, and with any layer of under 8.5 Å between them as it is. No layer has free carriers. The defect has the lowest form that a search found near its site, from starts that were built by rule or proposed by learned potentials. It's named as it was built, and its bonds show what it became. Only a few of the added and near atoms have a hole. Most near ones were picked for a bond to an added atom or for the largest change of their potential in our DFT code, so they aren't typical. Each charge has the spin that a search for lower electronic states found in our DFT code, and keeps it with the hole. Of the charges that stayed at the defect, those given are up to three that HSE06 has lowest as the Fermi level crosses the gap of 4H-SiC, with the one at its top, and the neutral one of a bare O vacancy. None under −4 was tried, and those over +4 only for some impurities and added protons. The defect's own images are removed by that model too, with static permittivities, and its cell is lined up with the clean stack at the far atoms. Each binding energy is calculated as a difference from the same line in a gas, and put on an absolute scale by the measured C 1s at 290.91 eV in CH₄ (as given in Huang, J. Chem. Theory Comput., 20, 7990, 2024). A shift uses no measured value. The valence edge of 4H-SiC is its bulk's, at the layer's middle in the clean stack, in each functional's own bands, and a crystal's includes spin–orbit coupling. Its distance from this cell's last filled level is our DFT code's, with r²SCAN's for PBEsol. A measurement from the Fermi level is higher by that level's height over the edge. Against measurements, this study's HSE06 values (r²SCAN's at metals) were off on average by 0.32 eV (28.4%) in 55 shifts of atoms at interfaces or defects (with the right sign in 50 of the 51 of 0.3 eV or more), 0.33 eV (12.1%) in 16 shifts between layers (with the right sign in 16 of the 16 of 0.3 eV or more) and 0.42 eV (42% of a typical shift of 1 eV) in 38 lines counted from another element's or from a metal's Fermi level. Our marks are 25% with nine right signs in ten for each of the first two groups, and 0.5 eV for the third. By those, the first misses. Without GeO₂'s values, whose miss led us to change Ge's PAW file, the first group was 0.29 eV (26.6%) off, and the first misses. 49 more measured values have no calculated one. A measured peak's assignment to a bonding is itself often inferred, and some were measured on another shell, as Ga's and Ge's 3d. As a test of the frozen core, HSE06's shifts between gas molecules were set against all-electron ΔSCF in PySCF: C 1s was, on average over 6 shifts, 0.09 eV (2%) off, mostly too large. Each value is one atom's, in one small model, and atoms of one bonding differ by a few tenths of an eV in a glass. The core is frozen but for the hole."], "members": [{"member": "a dangling bond on C, backed by three Si, with F (built at H161), 0.2 Å into the 4H-SiC from interface 1: C160, bonded to the added F, with bonds to three Si and one F", "HSE06": 1.85, "r²SCAN": 1.8, "PBEsol": 1.77}, {"member": "a dangling bond on Si, backed by three C, with F (built at H162), 0.2 Å into the 4H-SiC from interface 1: C156, 2.2 Å from the defect's centre, with bonds to three Si and one O", "HSE06": 0.05, "r²SCAN": 0.04, "PBEsol": 0.04}], "agreement": {"margin": 0.1, "all methods": {"on_each_member's_sign": {"agree": 1, "disagree": 0, "too_close_to_tell": 1}, "on_each_pair's_order": {"agree": 1, "disagree": 0}}, "r²SCAN against HSE06": {"on_each_member's_sign": {"agree": 1, "disagree": 0, "too_close_to_tell": 1}, "on_each_pair's_order": {"agree": 1, "disagree": 0}, "mean_difference": -0.03, "mean_absolute_difference_as_percent_of_the_mean_size": 3.2, "mean_absolute_difference_in_changes_between_members_as_percent_of_their_mean_size": 2.2}, "PBEsol against HSE06": {"on_each_member's_sign": {"agree": 1, "disagree": 0, "too_close_to_tell": 1}, "on_each_pair's_order": {"agree": 1, "disagree": 0}, "mean_difference": -0.045, "mean_absolute_difference_as_percent_of_the_mean_size": 4.7, "mean_absolute_difference_in_changes_between_members_as_percent_of_their_mean_size": 3.9}}}, {"quantity": "the added atom's F 1s binding energy from the valence edge of 4H-SiC, in eV, with the defect in charge 0", "methods_and_checks": ["XPS binding energies by ΔSCF in VASP 6.6.1, with plane waves to 420 eV and PAW potentials, in the screened hybrid HSE06, the meta-GGA r²SCAN and the GGA PBEsol, each self-consistent. A binding energy is the total energy with one core electron taken from one atom, less the ground state's, with the atoms held. The valence electrons relax about the hole. The hole is spherical and has no spin, and the other core electrons are frozen, so there are no multiplets, spin–orbit splittings, satellites or widths. The structures were relaxed beforehand in our DFT code's HSE06. The runs have the one k-point (¼, ¼, ¼). The electron leaves the cell, and the hole's periodic images are removed by this study's own solution of Komsa and Pasquarello's model, with the layers' calculated optical permittivities. That leaves a lone hole at its nearest interface, with the thick layer on each side going on for ever, and with any layer of under 8.5 Å between them as it is. No layer has free carriers. The defect has the lowest form that a search found near its site, from starts that were built by rule or proposed by learned potentials. It's named as it was built, and its bonds show what it became. Only a few of the added and near atoms have a hole. Most near ones were picked for a bond to an added atom or for the largest change of their potential in our DFT code, so they aren't typical. Each charge has the spin that a search for lower electronic states found in our DFT code, and keeps it with the hole. Of the charges that stayed at the defect, those given are up to three that HSE06 has lowest as the Fermi level crosses the gap of 4H-SiC, with the one at its top, and the neutral one of a bare O vacancy. None under −4 was tried, and those over +4 only for some impurities and added protons. The defect's own images are removed by that model too, with static permittivities, and its cell is lined up with the clean stack at the far atoms. Each binding energy is calculated as a difference from the same line in a gas, and put on an absolute scale by the measured F 1s at 694.23 eV in HF (as given in Huang, J. Chem. Theory Comput., 20, 7990, 2024). A shift uses no measured value. The valence edge of 4H-SiC is its bulk's, at the layer's middle in the clean stack, in each functional's own bands, and a crystal's includes spin–orbit coupling. Its distance from this cell's last filled level is our DFT code's, with r²SCAN's for PBEsol. A measurement from the Fermi level is higher by that level's height over the edge. Against measurements, this study's HSE06 values (r²SCAN's at metals) were off on average by 0.32 eV (28.4%) in 55 shifts of atoms at interfaces or defects (with the right sign in 50 of the 51 of 0.3 eV or more), 0.33 eV (12.1%) in 16 shifts between layers (with the right sign in 16 of the 16 of 0.3 eV or more) and 0.42 eV (42% of a typical shift of 1 eV) in 38 lines counted from another element's or from a metal's Fermi level. Our marks are 25% with nine right signs in ten for each of the first two groups, and 0.5 eV for the third. By those, the first misses. Without GeO₂'s values, whose miss led us to change Ge's PAW file, the first group was 0.29 eV (26.6%) off, and the first misses. 49 more measured values have no calculated one. A measured peak's assignment to a bonding is itself often inferred, and some were measured on another shell, as Ga's and Ge's 3d. As a test of the frozen core, HSE06's shifts between gas molecules were set against all-electron ΔSCF in PySCF: F 1s was, on average over 9 shifts, 0.05 eV (3%) off, mostly too large. Each value is one atom's, in one small model, and atoms of one bonding differ by a few tenths of an eV in a glass. The core is frozen but for the hole."], "members": [{"member": "a dangling bond on C, backed by three Si, with F (built at H161), 0.2 Å into the 4H-SiC from interface 1: F248, added, with bonds to one C", "HSE06": 683.71, "r²SCAN": 684.23, "PBEsol": 684.47}, {"member": "a dangling bond on Si, backed by three C, with F (built at H162), 0.2 Å into the 4H-SiC from interface 1: F248, added, with bonds to one Si", "HSE06": 683.94, "r²SCAN": 684.52, "PBEsol": 684.66}, {"member": "a dangling bond on Si, backed by three C, with F (built at H164), 0.2 Å into the 4H-SiC from interface 2: F248, added, with bonds to one Si", "HSE06": 684.25, "r²SCAN": 684.84, "PBEsol": 684.95}], "agreement": {"margin": 0.1, "all methods": {"on_each_member's_sign": {"agree": 3, "disagree": 0}, "on_each_pair's_order": {"agree": 3, "disagree": 0}}, "r²SCAN against HSE06": {"on_each_member's_sign": {"agree": 3, "disagree": 0}, "on_each_pair's_order": {"agree": 3, "disagree": 0}, "mean_difference": 0.563, "mean_absolute_difference_as_percent_of_the_mean_size": 0.1, "mean_absolute_difference_in_changes_between_members_as_percent_of_their_mean_size": 13.0}, "PBEsol against HSE06": {"on_each_member's_sign": {"agree": 3, "disagree": 0}, "on_each_pair's_order": {"agree": 3, "disagree": 0}, "mean_difference": 0.727, "mean_absolute_difference_as_percent_of_the_mean_size": 0.1, "mean_absolute_difference_in_changes_between_members_as_percent_of_their_mean_size": 11.1}}}, {"quantity": "the change that the defect makes in an atom's O 1s binding energy, in eV, with the defect in charge 0", "methods_and_checks": ["XPS binding energies by ΔSCF in VASP 6.6.1, with plane waves to 420 eV and PAW potentials, in the screened hybrid HSE06, the meta-GGA r²SCAN and the GGA PBEsol, each self-consistent. A binding energy is the total energy with one core electron taken from one atom, less the ground state's, with the atoms held. The valence electrons relax about the hole. The hole is spherical and has no spin, and the other core electrons are frozen, so there are no multiplets, spin–orbit splittings, satellites or widths. The structures were relaxed beforehand in our DFT code's HSE06. The runs have the one k-point (¼, ¼, ¼). The electron leaves the cell, and the hole's periodic images are removed by this study's own solution of Komsa and Pasquarello's model, with the layers' calculated optical permittivities. That leaves a lone hole at its nearest interface, with the thick layer on each side going on for ever, and with any layer of under 8.5 Å between them as it is. No layer has free carriers. The defect has the lowest form that a search found near its site, from starts that were built by rule or proposed by learned potentials. It's named as it was built, and its bonds show what it became. Only a few of the added and near atoms have a hole. Most near ones were picked for a bond to an added atom or for the largest change of their potential in our DFT code, so they aren't typical. Each charge has the spin that a search for lower electronic states found in our DFT code, and keeps it with the hole. Of the charges that stayed at the defect, those given are up to three that HSE06 has lowest as the Fermi level crosses the gap of 4H-SiC, with the one at its top, and the neutral one of a bare O vacancy. None under −4 was tried, and those over +4 only for some impurities and added protons. The defect's own images are removed by that model too, with static permittivities, and its cell is lined up with the clean stack at the far atoms. Each binding energy is calculated as a difference from the same line in a gas, and put on an absolute scale by the measured O 1s at 539.9 eV in H₂O (as given in Huang, J. Chem. Theory Comput., 20, 7990, 2024). A shift uses no measured value. The valence edge of 4H-SiC is its bulk's, at the layer's middle in the clean stack, in each functional's own bands, and a crystal's includes spin–orbit coupling. Its distance from this cell's last filled level is our DFT code's, with r²SCAN's for PBEsol. A measurement from the Fermi level is higher by that level's height over the edge. Against measurements, this study's HSE06 values (r²SCAN's at metals) were off on average by 0.32 eV (28.4%) in 55 shifts of atoms at interfaces or defects (with the right sign in 50 of the 51 of 0.3 eV or more), 0.33 eV (12.1%) in 16 shifts between layers (with the right sign in 16 of the 16 of 0.3 eV or more) and 0.42 eV (42% of a typical shift of 1 eV) in 38 lines counted from another element's or from a metal's Fermi level. Our marks are 25% with nine right signs in ten for each of the first two groups, and 0.5 eV for the third. By those, the first misses. Without GeO₂'s values, whose miss led us to change Ge's PAW file, the first group was 0.29 eV (26.6%) off, and the first misses. 49 more measured values have no calculated one. A measured peak's assignment to a bonding is itself often inferred, and some were measured on another shell, as Ga's and Ge's 3d. Of the shifts in the first two groups, O's 12 were 0.50 eV (32.1%) off. As a test of the frozen core, HSE06's shifts between gas molecules were set against all-electron ΔSCF in PySCF: O 1s was, on average over 15 shifts, 0.02 eV (1%) off. Each value is one atom's, in one small model, and atoms of one bonding differ by a few tenths of an eV in a glass. The core is frozen but for the hole."], "members": [{"member": "a dangling bond on C, backed by three Si, with F (built at H161), 0.2 Å into the 4H-SiC from interface 1: O243, 2.8 Å from the defect's centre, with bonds to two Si", "HSE06": -0.2, "r²SCAN": -0.2, "PBEsol": -0.18}, {"member": "a dangling bond on Si, backed by three C, with F (built at H164), 0.2 Å into the 4H-SiC from interface 2: O224, 3.2 Å from the defect's centre, with bonds to two Si", "HSE06": -0.15, "r²SCAN": -0.13, "PBEsol": -0.13}], "agreement": {"margin": 0.1, "all methods": {"on_each_member's_sign": {"agree": 2, "disagree": 0}, "on_each_pair's_order": {"agree": 0, "disagree": 0, "too_close_to_tell": 1}}, "r²SCAN against HSE06": {"on_each_member's_sign": {"agree": 2, "disagree": 0}, "on_each_pair's_order": {"agree": 0, "disagree": 0, "too_close_to_tell": 1}, "mean_difference": 0.01, "mean_absolute_difference_as_percent_of_the_mean_size": 5.7, "mean_absolute_difference_in_changes_between_members_as_percent_of_their_mean_size": null}, "PBEsol against HSE06": {"on_each_member's_sign": {"agree": 2, "disagree": 0}, "on_each_pair's_order": {"agree": 0, "disagree": 0, "too_close_to_tell": 1}, "mean_difference": 0.02, "mean_absolute_difference_as_percent_of_the_mean_size": 11.4, "mean_absolute_difference_in_changes_between_members_as_percent_of_their_mean_size": null}}}, {"quantity": "the change that the defect makes in an atom's Si 2p binding energy, in eV, with the defect in charge 0", "methods_and_checks": ["XPS binding energies by ΔSCF in VASP 6.6.1, with plane waves to 420 eV and PAW potentials, in the screened hybrid HSE06, the meta-GGA r²SCAN and the GGA PBEsol, each self-consistent. A binding energy is the total energy with one core electron taken from one atom, less the ground state's, with the atoms held. The valence electrons relax about the hole. The hole is spherical and has no spin, and the other core electrons are frozen, so there are no multiplets, spin–orbit splittings, satellites or widths. The structures were relaxed beforehand in our DFT code's HSE06. The runs have the one k-point (¼, ¼, ¼). The electron leaves the cell, and the hole's periodic images are removed by this study's own solution of Komsa and Pasquarello's model, with the layers' calculated optical permittivities. That leaves a lone hole at its nearest interface, with the thick layer on each side going on for ever, and with any layer of under 8.5 Å between them as it is. No layer has free carriers. The defect has the lowest form that a search found near its site, from starts that were built by rule or proposed by learned potentials. It's named as it was built, and its bonds show what it became. Only a few of the added and near atoms have a hole. Most near ones were picked for a bond to an added atom or for the largest change of their potential in our DFT code, so they aren't typical. Each charge has the spin that a search for lower electronic states found in our DFT code, and keeps it with the hole. Of the charges that stayed at the defect, those given are up to three that HSE06 has lowest as the Fermi level crosses the gap of 4H-SiC, with the one at its top, and the neutral one of a bare O vacancy. None under −4 was tried, and those over +4 only for some impurities and added protons. The defect's own images are removed by that model too, with static permittivities, and its cell is lined up with the clean stack at the far atoms. Each binding energy is calculated as a difference from the same line in a gas, and put on an absolute scale by the measured Si 2p at 107.3 eV in SiH₄ (as given in Ozaki, arXiv:1607.05544, 2016). A shift uses no measured value. The valence edge of 4H-SiC is its bulk's, at the layer's middle in the clean stack, in each functional's own bands, and a crystal's includes spin–orbit coupling. Its distance from this cell's last filled level is our DFT code's, with r²SCAN's for PBEsol. A measurement from the Fermi level is higher by that level's height over the edge. Against measurements, this study's HSE06 values (r²SCAN's at metals) were off on average by 0.32 eV (28.4%) in 55 shifts of atoms at interfaces or defects (with the right sign in 50 of the 51 of 0.3 eV or more), 0.33 eV (12.1%) in 16 shifts between layers (with the right sign in 16 of the 16 of 0.3 eV or more) and 0.42 eV (42% of a typical shift of 1 eV) in 38 lines counted from another element's or from a metal's Fermi level. Our marks are 25% with nine right signs in ten for each of the first two groups, and 0.5 eV for the third. By those, the first misses. Without GeO₂'s values, whose miss led us to change Ge's PAW file, the first group was 0.29 eV (26.6%) off, and the first misses. 49 more measured values have no calculated one. A measured peak's assignment to a bonding is itself often inferred, and some were measured on another shell, as Ga's and Ge's 3d. Of the shifts in the first two groups, Si's 36 were 0.20 eV (10.8%) off. As a test of the frozen core, HSE06's shifts between gas molecules were set against all-electron ΔSCF in PySCF: Si 2p was, on average over 5 shifts, 0.26 eV (12%) too large. Each value is one atom's, in one small model, and atoms of one bonding differ by a few tenths of an eV in a glass. The core is frozen but for the hole."], "members": [{"member": "a dangling bond on Si, backed by three C, with F (built at H162), 0.2 Å into the 4H-SiC from interface 1: Si149, bonded to the added F, with bonds to three C and one F", "HSE06": 0.86, "r²SCAN": 0.85, "PBEsol": 0.78}, {"member": "a dangling bond on Si, backed by three C, with F (built at H164), 0.2 Å into the 4H-SiC from interface 2: Si9, bonded to the added F, with bonds to three C and one F", "HSE06": 0.97, "r²SCAN": 0.97, "PBEsol": 0.9}], "agreement": {"margin": 0.1, "all methods": {"on_each_member's_sign": {"agree": 2, "disagree": 0}, "on_each_pair's_order": {"agree": 1, "disagree": 0}}, "r²SCAN against HSE06": {"on_each_member's_sign": {"agree": 2, "disagree": 0}, "on_each_pair's_order": {"agree": 1, "disagree": 0}, "mean_difference": -0.005, "mean_absolute_difference_as_percent_of_the_mean_size": 0.5, "mean_absolute_difference_in_changes_between_members_as_percent_of_their_mean_size": 9.1}, "PBEsol against HSE06": {"on_each_member's_sign": {"agree": 2, "disagree": 0}, "on_each_pair's_order": {"agree": 1, "disagree": 0}, "mean_difference": -0.075, "mean_absolute_difference_as_percent_of_the_mean_size": 8.2, "mean_absolute_difference_in_changes_between_members_as_percent_of_their_mean_size": 9.1}}}]}